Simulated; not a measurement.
{"material": "Mo(110) on LaScO₃(010) (orthorhombic perovskite structure)", "family": "metal films on oxides and halides", "design": {"metal": "Mo(110)", "substrate": "LaScO3(010)"}, "interface": "Mo(110) on LaScO₃(010) (orthorhombic perovskite structure)", "metal_structure": "bcc", "model": "A clean film on a clean face, at 0 K. It is strained to a common cell with at least six of its atoms to a layer, and never to a smaller one or a multiple of that, even where the two lattices match, so it usually meets the face at many different sites. The work of adhesion is the work to part them, or twice the metal's surface energy if that is less. The contact angle follows from it by the Young–Dupré equation.", "method": "r²SCAN+rVV10 with PAW, in the DFT code. The learned potential PET-MAD searched for the face's reconstruction and the film's placing, and DFT relaxed the lowest that it found, with the ceramic's lower half held and the film's outer layers rigid. There is no dipole correction. The film was laid on two reconstructions. The first is from a search of the face's smallest cell, and the second is the lowest that fits this cell from further searches, of larger cells too. The work is counted from the more stable interface, which is the second, to the lower of the two bare slabs and of the two free films. The structures, the distances and the work before the sides relax are that interface's. The ceramic's surface energy is that of the lowest reconstruction that PET-MAD found in short searches of the face's smallest cell and of larger ones, by r²SCAN+rVV10, with its own PAW datasets and a smooth cutoff centred on 540 eV. It was relaxed on the slab's top, and the underside's share was taken off, so that the value is for a slab with it on both faces. A longer search might lower it. Each material's crystal, the ceramic's surface energy and the metal's were calculated once beforehand, and aren't among this design's timed runs. The crystals are from the DFT code, and a surface energy whose method isn't given above is from the DFT code.", "check_against_measurements": {"summary": "The work of adhesion was compared with published wetting, mostly read at second hand (Harding 1970, Ogino 1973, Li 1992, Gladkikh 2015, and others). Nearly all is of liquid drops, whose works were divided by 0.78, the median ratio of the liquids' measured tensions to the calculated surface energies. On 46 pairs, changes were 0.73 J/m² off, against 0.84 for predicting none, but changes of substrate alone were no better than predicting none, and Fe, Co and Ni on silica came out about 1 J/m² too low. So the least change is supported only for a change of metal. A single contact angle, fitted to all pairs, does better, at 0.60. Pairs that reacted in the laboratory were left out, though some are allowed here, such as Ti on MgO. The angle was not scored, and the height and the barrier are unchecked. Three pairs that were found later, on Y₂O₃ and BaTiO₃, were missed by 0.4 to 0.6 J/m², and leave those figures nearly as they are. Only 16 of the listed crystals were compared, so the rest are unchecked, as are films of Sb, Bi and compounds.", "properties": {"work of adhesion": {"bar": "missed, with an error in a change of 0.73 J/m² where at most 0.45 was allowed, and 73% of signs right where 80% were needed", "least_change_taken_as_resolved": "0.8 J/m²"}}, "failed": {"a work of adhesion's change between two substrates": "an error in a change of 0.68 J/m², against a bar of 0.45 and 0.60 for predicting no change"}}, "warnings": ["This face is polar, so half of its outermost plane was moved to the slab's other side. A real one may be compensated otherwise."], "caution": "Some of these results are doubtful; see the notes after them.", "work_of_adhesion_J_per_m2": 1.36, "work_to_part_J_per_m2": 1.36, "work_to_part_before_sides_relax_J_per_m2": 2.47, "work_to_part_by_PET_MAD_J_per_m2": 0.87, "given_back_as_sides_relax_J_per_m2": {"film": 0.39, "ceramic": 0.72}, "contact_angle_degrees": 127, "metal_surface_energy_J_per_m2": 3.37, "ceramic_surface_energy_mean_of_both_faces_J_per_m2": 1.75, "first_layer_above_highest_ceramic_atom_angstrom": 1.63, "first_layer_to_nearest_ceramic_atom": {"Mo–Sc": {"least_angstrom": 2.57, "mean_angstrom": 3.37, "film_atoms": 9, "film_atoms_near_the_least": 2, "near_means_within_angstrom": 0.35}, "Mo–O": {"least_angstrom": 2.08, "mean_angstrom": 2.83, "film_atoms": 9, "film_atoms_near_the_least": 4, "near_means_within_angstrom": 0.35}, "Mo–La": {"least_angstrom": 3.83, "mean_angstrom": 4.25, "film_atoms": 9, "film_atoms_near_the_least": 4, "near_means_within_angstrom": 0.35}}, "in_the_top_angstrom_of_a_cell_of_the_bare_face": "4 O and 2 Sc, over the 2 cells that the film spans, for the reconstruction under the film", "area_angstrom2": 65.4, "film_principal_strains": [0.0522, -0.0111], "angle_as_laid_between_film_shortest_in_plane_bond_and_face_shortest_repeat_degrees": 45.6, "k_mesh": [3, 3, 1], "electron_barrier_with_HSE06_edges_eV": 2.21, "ceramic_HSE06_gap_on_its_mesh_eV": 5.86, "barrier_range_over_the_middle_atoms_eV": 0.38, "barrier_definition": "The bulk's HSE06 conduction edge, lined up on the electrostatic potential at the slab's middle atoms, less the slab's r²SCAN+rVV10 Fermi level. The range is the span of those atoms' line-ups. That span is between single sites of a thin, relaxed slab, and isn't the mean's error. In 173 test designs the innermost atoms alone moved the mean by at most about 0.25 eV.", "crystals": ["LaScO₃ is indexed in Pnma, with a = 5.776 Å, b = 8.071 Å, c = 5.665 Å, as DFT relaxed it. It started from the Crystallography Open Database's entry 1532823, which PET-MAD relaxed first."], "structure_relaxed_by_PET_MAD": {"cell_angstrom": [[5.665, 5.776, 0.0], [-5.665, 5.776, 0.0], [0.0, 0.0, 35.672]], "elements": ["Sc", "Sc", "O", "O", "O", "O", "La", "La", "La", "La", "O", "O", "O", "O", "O", "O", "O", "O", "Sc", "Sc", "Sc", "Sc", "O", "O", "O", "O", "La", "La", "La", "La", "O", "O", "O", "O", "O", "O", "O", "O", "Sc", "Sc", "Sc", "Sc", "O", "O", "O", "O", "La", "La", "La", "La", "O", "O", "O", "O", "O", "O", "O", "O", "Sc", "Sc", "Sc", "Sc", "O", "O", "O", "O", "La", "La", "La", "La", "O", "O", "O", "O", "O", "O", "O", "O", "Sc", "Sc", "Mo", "Mo", "Mo", "Mo", "Mo", "Mo", "Mo", "Mo", "Mo", "Mo", "Mo", "Mo", "Mo", "Mo", "Mo", "Mo", "Mo", "Mo", "Mo", "Mo", "Mo", "Mo", "Mo", "Mo", "Mo", "Mo", "Mo", "Mo", "Mo", "Mo", "Mo", "Mo", "Mo", "Mo", "Mo", "Mo"], "positions_angstrom": [[2.74, 2.979, 5.5], [2.74, 8.755, 5.5], [1.393, 1.767, 5.837], [1.393, 7.543, 5.837], [1.782, 4.508, 5.894], [-3.883, 4.508, 5.894], [-2.969, 6.034, 7.429], [2.696, 6.034, 7.429], [0.179, 3.242, 7.424], [0.179, 9.017, 7.424], [-2.118, 8.45, 7.278], [-2.118, 2.675, 7.278], [4.959, 5.476, 7.501], [-0.705, 5.476, 7.501], [1.659, 4.567, 9.017], [-4.006, 4.567, 9.017], [1.191, 1.709, 8.992], [1.191, 7.485, 8.992], [-2.798, 8.665, 9.463], [-2.798, 2.889, 9.463], [5.61, 5.791, 9.402], [-0.055, 5.791, 9.402], [-1.674, 6.984, 9.883], [3.99, 6.984, 9.883], [-1.174, 9.847, 9.923], [-1.174, 4.072, 9.923], [2.88, 5.53, 11.47], [-2.785, 5.53, 11.47], [-0.055, 8.411, 11.471], [-0.055, 2.636, 11.471], [2.289, 3.058, 11.447], [2.289, 8.834, 11.447], [-5.114, 5.961, 11.461], [0.55, 5.961, 11.461], [-1.158, 9.844, 13.063], [-1.158, 4.068, 13.063], [-1.675, 6.956, 13.063], [3.99, 6.956, 13.063], [0.0, 0.0, 13.481], [0.0, 5.776, 13.481], [2.832, 2.888, 13.481], [-2.832, 2.888, 13.481], [1.177, 1.681, 13.945], [1.177, 7.458, 13.937], [1.655, 4.567, 13.938], [-4.003, 4.569, 13.92], [-2.892, 6.014, 15.462], [2.753, 6.038, 15.497], [0.072, 3.143, 15.499], [0.073, 8.892, 15.494], [-2.262, 8.446, 15.521], [-2.26, 2.71, 15.53], [5.095, 5.559, 15.517], [-0.548, 5.582, 15.552], [1.694, 4.617, 17.128], [-3.942, 4.639, 17.114], [1.153, 1.708, 17.127], [1.178, 7.478, 17.078], [2.823, 2.883, 17.519], [-2.822, 2.901, 17.545], [-5.67, 5.759, 17.502], [0.015, 5.791, 17.557], [-1.641, 6.985, 18.061], [3.992, 6.967, 18.029], [-1.163, 9.854, 18.027], [-1.127, 4.08, 18.08], [2.951, 5.403, 19.541], [-2.889, 5.626, 19.496], [-0.199, 8.485, 19.723], [0.03, 2.469, 19.563], [2.259, 3.078, 19.512], [2.144, 8.949, 19.504], [-5.1, 5.955, 19.501], [0.682, 6.086, 19.642], [0.82, 9.11, 21.955], [-1.226, 3.905, 21.177], [-1.427, 7.043, 21.307], [3.64, 6.776, 21.289], [2.77, 8.559, 21.362], [-0.133, 5.542, 21.401], [-0.169, 10.192, 23.49], [-1.564, 7.491, 23.338], [2.955, 10.902, 23.734], [-2.122, 12.042, 23.283], [-3.336, 9.615, 23.574], [0.979, 12.765, 23.636], [1.533, 8.156, 23.723], [-5.15, 11.477, 23.882], [-0.83, 14.716, 23.572], [1.321, 10.482, 25.704], [0.042, 7.961, 25.759], [-1.226, 5.39, 25.79], [-0.561, 12.409, 25.661], [-1.805, 9.859, 25.642], [-3.094, 7.325, 25.707], [-2.425, 14.298, 25.699], [-3.645, 11.781, 25.808], [-4.969, 9.194, 25.742], [-0.243, 10.18, 27.949], [-1.501, 7.613, 27.949], [2.904, 10.822, 27.949], [-2.131, 12.106, 27.949], [-3.39, 9.538, 27.949], [1.016, 12.747, 27.949], [1.646, 8.255, 27.949], [-5.278, 11.464, 27.949], [-0.872, 14.672, 27.949], [1.331, 10.501, 30.172], [0.072, 7.934, 30.172], [-1.187, 5.367, 30.172], [-0.557, 12.426, 30.172], [-1.816, 9.859, 30.172], [-3.075, 7.292, 30.172], [-2.446, 14.352, 30.172], [-3.704, 11.784, 30.172], [-4.963, 9.218, 30.172]]}, "structure_relaxed_by_DFT": {"cell_angstrom": [[5.665, 5.776, 0.0], [-5.665, 5.776, 0.0], [0.0, 0.0, 35.672]], "elements": ["Sc", "Sc", "O", "O", "O", "O", "La", "La", "La", "La", "O", "O", "O", "O", "O", "O", "O", "O", "Sc", "Sc", "Sc", "Sc", "O", "O", "O", "O", "La", "La", "La", "La", "O", "O", "O", "O", "O", "O", "O", "O", "Sc", "Sc", "Sc", "Sc", "O", "O", "O", "O", "La", "La", "La", "La", "O", "O", "O", "O", "O", "O", "O", "O", "Sc", "Sc", "Sc", "Sc", "O", "O", "O", "O", "La", "La", "La", "La", "O", "O", "O", "O", "O", "O", "O", "O", "Sc", "Sc", "Mo", "Mo", "Mo", "Mo", "Mo", "Mo", "Mo", "Mo", "Mo", "Mo", "Mo", "Mo", "Mo", "Mo", "Mo", "Mo", "Mo", "Mo", "Mo", "Mo", "Mo", "Mo", "Mo", "Mo", "Mo", "Mo", "Mo", "Mo", "Mo", "Mo", "Mo", "Mo", "Mo", "Mo", "Mo", "Mo"], "positions_angstrom": [[2.74, 2.979, 5.5], [2.74, 8.755, 5.5], [1.393, 1.767, 5.837], [1.393, 7.543, 5.837], [1.782, 4.508, 5.894], [-3.883, 4.508, 5.894], [-2.969, 6.034, 7.429], [2.696, 6.034, 7.429], [0.179, 3.242, 7.424], [0.179, 9.017, 7.424], [-2.118, 8.45, 7.278], [-2.118, 2.675, 7.278], [4.959, 5.476, 7.501], [-0.705, 5.476, 7.501], [1.659, 4.567, 9.017], [-4.006, 4.567, 9.017], [1.191, 1.709, 8.992], [1.191, 7.485, 8.992], [-2.798, 8.665, 9.463], [-2.798, 2.889, 9.463], [5.61, 5.791, 9.402], [-0.055, 5.791, 9.402], [-1.674, 6.984, 9.883], [3.99, 6.984, 9.883], [-1.174, 9.847, 9.923], [-1.174, 4.072, 9.923], [2.88, 5.53, 11.47], [-2.785, 5.53, 11.47], [-0.055, 8.411, 11.471], [-0.055, 2.636, 11.471], [2.289, 3.058, 11.447], [2.289, 8.834, 11.447], [-5.114, 5.961, 11.461], [0.55, 5.961, 11.461], [-1.158, 9.844, 13.063], [-1.158, 4.068, 13.063], [-1.675, 6.956, 13.063], [3.99, 6.956, 13.063], [0.0, 0.0, 13.481], [0.0, 5.776, 13.481], [2.832, 2.888, 13.481], [-2.832, 2.888, 13.481], [1.163, 1.703, 13.923], [1.167, 7.476, 13.915], [1.663, 4.586, 13.914], [-3.997, 4.588, 13.898], [-2.89, 6.019, 15.475], [2.745, 6.051, 15.505], [0.056, 3.154, 15.506], [0.055, 8.899, 15.495], [-2.283, 8.467, 15.51], [-2.279, 2.739, 15.517], [5.082, 5.586, 15.501], [-0.543, 5.612, 15.538], [1.681, 4.618, 17.115], [-3.978, 4.637, 17.09], [1.135, 1.7, 17.123], [1.147, 7.498, 17.096], [2.794, 2.882, 17.517], [-2.834, 2.918, 17.541], [-5.692, 5.763, 17.489], [0.003, 5.782, 17.56], [-1.683, 6.953, 18.014], [3.951, 6.942, 17.981], [-1.177, 9.832, 17.977], [-1.115, 4.048, 18.022], [2.943, 5.398, 19.541], [-2.942, 5.682, 19.528], [-0.182, 8.487, 19.654], [-0.011, 2.462, 19.591], [2.219, 3.053, 19.498], [2.132, 8.979, 19.476], [-5.167, 5.928, 19.502], [0.684, 6.085, 19.607], [0.769, 9.048, 21.901], [-1.316, 3.982, 21.121], [-1.449, 7.056, 21.244], [3.675, 6.845, 21.221], [2.734, 8.591, 21.332], [-0.165, 5.569, 21.356], [-0.135, 10.245, 23.426], [-1.596, 7.521, 23.308], [2.986, 10.882, 23.69], [-2.084, 12.044, 23.213], [-3.33, 9.557, 23.5], [1.032, 12.716, 23.586], [1.55, 8.142, 23.673], [-5.104, 11.454, 23.82], [-0.794, 14.678, 23.541], [1.359, 10.482, 25.668], [0.063, 7.953, 25.688], [-1.193, 5.374, 25.733], [-0.521, 12.412, 25.639], [-1.778, 9.853, 25.598], [-3.065, 7.31, 25.685], [-2.409, 14.298, 25.672], [-3.603, 11.766, 25.756], [-4.943, 9.186, 25.683], [-0.214, 10.171, 27.871], [-1.472, 7.604, 27.871], [2.933, 10.813, 27.871], [-2.102, 12.097, 27.871], [-3.361, 9.53, 27.871], [1.045, 12.738, 27.871], [1.675, 8.246, 27.871], [-5.249, 11.455, 27.871], [-0.843, 14.664, 27.871], [1.36, 10.492, 30.094], [0.101, 7.925, 30.094], [-1.158, 5.358, 30.094], [-0.528, 12.417, 30.094], [-1.787, 9.85, 30.094], [-3.046, 7.283, 30.094], [-2.416, 14.343, 30.094], [-3.675, 11.776, 30.094], [-4.934, 9.209, 30.094]]}, "notes_on_the_results": {"warnings": ["The lowest reconstruction that was found lies 0.07 J/m² below the bare slab to which the work to part is counted, but doesn't fit this cell. So the work may be up to that much too high. The searches were short, so there may be lower ones."]}, "run_times": ["search of a film's placings with PET-MAD (116 atoms): 125 s on 16 vCPUs (AMD EPYC).", "r²SCAN+rVV10 relaxation of a slab, 5 runs (36 to 116 atoms): 28 to 531 s each on 16 vCPUs (AMD EPYC, Intel Xeon).", "r²SCAN+rVV10 single point of a bare slab, 2 runs (80 atoms): 66 to 89 s each on 16 vCPUs (Intel Xeon).", "r²SCAN+rVV10 single point of a bare film in the DFT code, 2 runs (36 atoms): 23 to 42 s each on 16 vCPUs (AMD EPYC, Intel Xeon).", "r²SCAN+rVV10 single point of a joined cell, 2 runs (116 atoms): 175 to 274 s each on 16 vCPUs (Intel Xeon).", "r²SCAN+rVV10 single point of a crystal (20 atoms): 7 s on 16 vCPUs (AMD EPYC).", "HSE06 single point of a crystal (20 atoms): 34 s on 16 vCPUs (Intel Xeon).", "search of a film's placings with PET-MAD (116 atoms): 133 s on 16 vCPUs (AMD EPYC).", "r²SCAN+rVV10 relaxation of a joined cell (116 atoms): 538 s on 16 vCPUs (Intel Xeon).", "r²SCAN+rVV10 relaxation of a bare slab, 2 runs (80 atoms): 86 to 1,040 s each on 16 vCPUs (AMD EPYC, Intel Xeon).", "r²SCAN+rVV10 relaxation of a bare film in the DFT code, 2 runs (36 atoms): 92 to 344 s each on 16 vCPUs (AMD EPYC, Intel Xeon)."]}